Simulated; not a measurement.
{"formula": "CuInS2", "space_group": "P-4m2", "property": "point defect", "of": {"defect": "Sn on In's site"}, "method": {"name": "HSE06 supercell at one k-point, with the atoms relaxed from where r²SCAN left them after a search in PBEsol, and corrected for its size, with r²SCAN's changes of energy in a larger supercell of 96 atoms", "program": "VASP 6.6.1, with our DFT code for the band gap and the permittivities, and pydefect 0.10.1 for the correction", "known_error": "Twenty donors' levels were 0.13 eV from measured ones on average, but the eight deeper than 0.1 eV were 0.3 off and the worst 1.2; those tests had no larger supercell and no relaxation in the hybrid."}, "notes": ["Only the nearest neighbours are listed, so longer bonds may be left out.", "The remaining notes are on the crystal's structure and ground state.", "r²SCAN puts Cu's and Ag's filled d levels too high, so such a compound's gap is typically 0.6 to 1.1 eV too narrow, and can close."], "caution": "Some of these results are doubtful; see the notes after them.", "values": {"host_band_gap_eV": 1.19, "stable_charges": [1, 0], "further_charges_may_be_stable": true, "transition_levels": [{"charges": "+1/0", "above_valence_band_eV": null, "below_conduction_band_eV": null}]}, "structure": {"cell": {"a": 3.932, "c": 5.49}, "sites": [["Cu", "1a", 0, 0, 0], ["In", "1c", 0.5, 0.5, 0.5], ["S", "2g", 0, 0.5, 0.2222]], "relaxed_in": "r²SCAN", "starting_structure": "a calculated one from the Open Quantum Materials Database"}, "ground_state": {"method": "r²SCAN", "program": "our DFT code", "energy_above_hull_meV_per_atom": 0, "magnetic_order": "none"}, "notes_on_the_results": {"notes": ["Charges from +1 to −1 were calculated, in a supercell of 48 atoms whose images lie 10.4 Å apart. There, at one mean-value k-point, away from Γ, VASP relaxed ten defect structures with PBEsol, and then, with r²SCAN, the best at each charge that the defect held. A relaxation stops, often at its first step in the second functional, once it is predicted to gain under 4 meV more in the first or 8 meV in the second, and that gain is counted. One that runs out of steps may have up to 50 meV left. The size correction (after Kumagai and Oba) uses a static permittivity of 11.7 to 12.3 by axis. Across a direct gap of only 0.32 eV that permittivity may be too large, and so the correction too small.", "VASP then relaxed the perfect cell and three of the defect's structures in HSE06, on the same lattice. The perfect cell's atoms moved by up to 0.04 Å, which gained 0.12 eV, and the defect's structures were given the same moves beforehand. The valence-band top is the perfect cell's highest level, moved by r²SCAN's step from its k-point to the true top. The gap of 1.19 eV is HSE06's by our DFT code on r²SCAN's structure, plus the 0.07 eV by which relaxing widened it at the cell's k-point.", "With r²SCAN, VASP also relaxed the states that are stable or nearly so in a larger supercell, of 96 atoms whose images lie 13.5 Å apart, and corrected them likewise. That changed their energies by −0.01 eV at +1, −0.02 eV at 0 and −0.02 eV at −1. HSE06 wasn't run in that cell, and its energies at those charges are given the same changes.", "As the Fermi level rises through the gap, the defect's charge goes from +1 to 0. (+1/0) isn't settled: at a charge of 0, the search for a trapped electron found only one that has at most a quarter of its orbital on any one atom, and whose depth this method can't give. It isn't known whether the defect can turn negative.", "Counting from the valence-band top, the study from r²SCAN's energies, in HSE06's gap of 1.12 eV on r²SCAN's structure, has (+1/0) at 1.10 eV.", "At a charge of +1, it has 4 S at 2.43 Å, where In had 4 S at 2.47 Å.", "At a charge of −1 it can rearrange, but the best such structure that was found misses being stable by 0.25 eV where it comes nearest: it has 4 S at 2.67 to 2.76 Å, where In had 4 S at 2.47 Å, and lies 0.3 Å off the site.", "The defect's own relaxation in HSE06 gained 0.01 eV at +1, 0.01 eV at 0 and 0.01 eV at −1.", "These further numbers aren't settled. By HSE06's own states, at +1, 0 and −1, (+1/0) lies 0.02 eV inside the conduction band.", "Another form of this crystal is 1 meV per atom lower, so this one may be unstable to a distortion that this supercell can't hold."]}, "run_times": {"this_property": ["Our DFT code, r²SCAN single point (4 atoms, 96 k-points): 11 s on 4 vCPUs (AMD EPYC 7R43).", "Our DFT code, HSE06 single point with band energies (4 atoms, 245 k-points, bands at 4 k-points): 37 s on 16 vCPUs (AMD EPYC).", "Our DFT code, r²SCAN single point with band energies (4 atoms, 216 k-points, bands at 4 k-points): 7 s on 4 vCPUs (AMD EPYC).", "Our DFT code, r²SCAN DFPT Γ-point phonons, permittivity and Born charges with their ground state (4 atoms, 490 k-points, 5,415-point k-mesh for the density and further k-points of its own for the field's response): 2.0 min on 4 vCPUs (Intel Xeon Platinum 8488C).", "pydefect, finite-size charge corrections, 17 runs: 2 to 4 s each on 4 vCPUs, summing to 43 s.", "Its runs, timed or not, include those on the perfect crystal, and the semilocal search for the defect's structures."]}}